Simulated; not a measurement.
{"formula": "C8H16HgMnN12S8", "space_group": "I-4", "property": "refractive index and optical absorption", "method": {"name": "r²SCAN+rVV10 by independent particles, moved to HSE06's gap, without excitons, local fields, phonons or spin–orbit coupling", "program": "dft", "known_error": "We have no test on magnets, and in our tests on 54 other crystals with direct gaps over 1.2 eV, it missed the refractive index measured below the gap by 3% on average."}, "notes": ["In a magnet one shift for all transitions is crude, and those within an ion's own shell, which colour many such crystals, are missing. If p, d or f levels of Hg form a band edge, spin–orbit coupling mixes them, which can brighten a weak or forbidden transition, though not one that parity forbids.", "The onsets share the error of HSE06's gap. In our tests on 44 magnetic insulators of 3d metals, HSE06 missed the measured gap, mostly an edge of absorption, by 0.7 eV on average, and was usually too wide.", "Coordinates of k are in the reciprocal axes of the conventional cell.", "The remaining notes are on the crystal's structure and ground state.", "Without a U, the gap in r²SCAN+rVV10 of a compound with moments on an open d shell can be several times too narrow.", "r²SCAN+rVV10 can choose the wrong magnetic order, or give one to a crystal that really has none."], "caution": "The crystal's structure or ground state is in some doubt; see the notes after the results.", "structure": {"cell": {"a": 17.358, "c": 3.995}, "sites": [["Hg", "2a", 0, 0, 0], ["Mn", "2c", 0, 0.5, 0.25], ["C", "8g", 0.0468, 0.1974, 0.1947], ["C", "8g", 0.0992, 0.6289, 0.8678], ["N", "8g", 0.0275, 0.27, 0.2544], ["N", "8g", 0.0647, 0.5791, 1.0011], ["N", "8g", 0.1125, 0.1822, 0.041], ["H", "8g", 0.0237, 0.7179, 0.3643], ["H", "8g", 0.0626, 0.3142, 0.1908], ["H", "8g", 0.1279, 0.1272, -0.0133], ["H", "8g", 0.1456, 0.2261, -0.0472], ["S", "8g", 0.0148, 0.8732, 0.3417], ["S", "8g", 0.1458, 0.6983, 0.6894]], "relaxed_in": "r²SCAN+rVV10", "starting_structure": "a measured one from the Crystallography Open Database"}, "values": {"refractive_index_at_long_wavelengths": 1.88, "electronic_permittivity": 3.54, "refractive_index_at_589_nm": 1.94, "refractive_index_at_589_nm_by_polarisation": {"across c": 2.0, "along c": 1.8}, "birefringence_at_long_wavelengths": 0.177, "birefringence_at_589_nm": 0.194, "abbe_number": 23, "onset_of_direct_absorption_at_1_per_μm_eV": 4.32, "onset_above_band_gap_eV": 0.44, "onset_of_direct_absorption_at_10_per_μm_eV": 4.61, "direct_absorption_at_589_nm_per_μm": 0, "efficiency_of_an_ideal_solar_cell_0.5_μm_thick_by_direct_absorption_percent": 0.0}, "ground_state": {"method": "r²SCAN+rVV10", "program": "dft", "energy_above_hull_meV_per_atom": 87, "magnetic_order": "ferromagnetic", "kind_of_order_is_decided_in_this_method": false}, "notes_on_the_results": {"notes": ["Every transition is moved up by 1.28 eV, which makes the least direct gap 3.94 eV, as in HSE06. The band gap in HSE06 is 3.88 eV, and without a phonon or the flip of a spin nothing is absorbed between the two.", "The transition across r²SCAN+rVV10's least direct gap, at the zone-boundary point k = (0.5, 0.5, 0.5), is forbidden or nearly so: its Kane energy 2|p|²/m is under 0.01 eV. The first transition at that point whose mean Kane energy is 1 eV or more lies 1.87 eV higher.", "Direct absorption that is under 1 per μm, but can still matter in a thick piece, begins at the least direct gap of 3.94 eV.", "Up to 11 eV, the mean ε₂, smoothed by 0.1 eV, has peaks of 5.2 at 6.0 eV and 5.5 at 7.2 eV.", "The remaining notes are on the crystal's structure and ground state.", "Its volume ends 5% smaller than in the measured structure from which it began. The calculation leaves out thermal and zero-point expansion.", "The magnetic order is undecided, since the lowest states are too close to rank with confidence."]}, "run_times": {"this_property": ["HSE06 single point with band energies (46 atoms, 24 k-points, bands at 1 k-point, spin-polarised): 80 s on 32 vCPUs (Intel Xeon).", "r²SCAN+rVV10 single point with independent-particle optics (46 atoms, 96 k-points, 48-point k-mesh for the optics, 235 bands, k·p interpolation between the k-points, spin-polarised): 1.7 min on 16 vCPUs (AMD EPYC).", "r²SCAN+rVV10 single point with independent-particle optics (46 atoms, 96 k-points, 1 k-point for the optics, 75 empty bands, spin-polarised): 1.7 min on 16 vCPUs (AMD EPYC).", "Together these used 97 vCPU-minutes."]}}